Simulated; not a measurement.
{"formula": "CaLa4N4", "space_group": "I4/m", "property": "orbital make-up of the electronic states", "method": {"name": "r²SCAN, with Löwdin's projections of the states", "program": "our DFT code", "known_error": "In our tests on 61 crystals, our DFT code and VASP agreed within 0.05 eV on a centre and 1 point on a share nine times in ten, but another choice of orbitals often changes a share by 10 to 60% of itself, and typically moves a centre by 0.1 eV, or by 0.3 for an early metal's d and 0.7 for a metal's p."}, "notes": ["Our DFT code projects the states on free atoms' orbitals, made orthogonal by Löwdin's method, and our own script averages over energy, so counts and shares are approximate.", "A shell's centre is the mean energy of the middle 80% of its filled states, over all its element's atoms, and its marks are the means around their 10% and 90% points. Its count includes its share of the bonds, so a formally empty shell has one too.", "What a shell has below the lowest energy that is counted, as in the 2s bands of N, O and F, is left out, so its count can be short.", "Energies are from the Fermi level, and states are counted down to −12 eV. A shell may have gaps between its marks, so its centre is a mean and needn't be a level. Weight in a distant band can pull a mark far out, and the centre too.", "Densities of states are of both spins, and are converged to about 5%, except beside narrow peaks and in dips. Those at the Fermi level are averaged over about 0.1 eV, so beside a steep edge they take in its tail.", "The rest of the states lies in shells that aren't named, such as most elements' outer s, or in no orbital, as between the atoms. Most metals' empty p shells aren't projected on, so their neighbours' counts and shares take in part of that weight.", "The empty d shell of Ca is projected on for the shares, and not for the counts.", "The d shells of Ca and La are wide enough to take in part of the neighbours' states, so their weight in the filled states and at the Fermi level can be too high.", "The f shell of La is empty in the free atom, so its count is mixed in from other states, and its weight in the filled states and at the Fermi level depends much on the projection.", "The remaining notes are on the crystal's structure and ground state.", "r²SCAN can give a metal moments that are too large, or that the real one lacks, and can choose the wrong order."], "caution": "The crystal's structure or ground state is in some doubt; see the notes after the results.", "values": {"filled_shells": {"La 5d": {"electrons_per_atom": 1.6, "centre_eV": -2.59, "lower_mark_eV": -3.7, "upper_mark_eV": -0.5}, "La 4f": {"electrons_per_atom": 0.2, "centre_eV": -2.43, "lower_mark_eV": -3.4, "upper_mark_eV": -0.9}, "N 2p": {"electrons_per_atom": 4.1, "centre_eV": -2.68, "lower_mark_eV": -3.6, "upper_mark_eV": -1.9}}, "states_at_the_fermi_level_per_eV_per_atom": 0.26, "mean_states_per_eV_per_atom_in_ranges_from_the_fermi_level": {"−1.5 to 0 eV": 0.15, "−0.3 to 0 eV": 0.21, "0 to 0.3 eV": 0.36, "0 to 1.5 eV": 0.53}, "shares_at_the_fermi_level_percent": {"La 5d": 72, "Ca 3d": 10, "La 4f": 6, "N 2p": 6, "the rest": 6}, "states_at_the_fermi_level_per_eV_per_atom_of_its_element": {"Ca 3d": 0.23, "La 5d": 0.42, "La 4f": 0.036, "N 2p": 0.035}}, "structure": {"cell": {"a": 8.291, "c": 5.327}, "sites": [["Ca", "2a", 0, 0, 0], ["La", "8h", 0.184, 0.385, 0], ["N", "8h", 0.0947, 0.7019, 0]], "relaxed_in": "r²SCAN", "starting_structure": "a calculated one from the Alexandria database"}, "ground_state": {"method": "r²SCAN", "program": "our DFT code", "energy_above_hull_meV_per_atom": 33, "magnetic_order": "ferromagnetic", "kind_of_order_is_decided_in_this_method": false}, "notes_on_the_results": {"notes": ["Within 1.5 eV of the Fermi level the density of states, per eV and atom and averaged over about 0.1 eV, is highest (0.68) at +1.20 eV. Within 1.5 eV of the Fermi level it is lowest (0.016) at −1.30 eV.", "The remaining notes are on the crystal's structure and ground state.", "The magnetic order is undecided, since a rougher run with opposed spins, which are slight within the atomic spheres, ended near or below parallel spins and wasn't followed up."]}, "run_times": {"this_property": ["Our DFT code, r²SCAN single point with density of states, 2 runs (9 atoms, 8×8×8 k-mesh, 15×15×15 k-mesh for the density of states, spin-polarised): 82 to 86 s each on 16 vCPUs (AMD EPYC).", "Of these, the runs added for the analysis of the shells (methods run: r²SCAN) used 22 vCPU-minutes.", "Of these, the runs added for the analysis of the Fermi level (methods run: r²SCAN) used 23 vCPU-minutes.", "A calculation may also rest on runs that weren't added for it."]}}